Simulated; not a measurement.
{"formula": "SnGeS2", "space_group": "Pm", "property": "band gap", "method": {"name": "HSE06, without phonons or spin–orbit coupling, but for the values that name the coupling", "program": "dft", "known_error": "In our tests on 27 semiconductors to which it gave under 1 eV, HSE06 missed the measured gap by 0.2 eV on average."}, "notes": ["HSE06's band edges were sought on its k-mesh, at points where the ground state's bands lie at or near their edges, and where its own levels pointed to a narrower gap. So a place that symmetry doesn't fix is usually taken from those bands, and is only rough.", "The change that spin–orbit coupling makes to the gap is from HSE06 made self-consistent with it.", "Coordinates of k are in the reciprocal axes of the conventional cell."], "values": {"band_gap_eV": 0.44, "gap_type": "indirect", "valence_top_at": "near k = (0.4, 0, −0.62)", "conduction_bottom_at": "zone-boundary point k = (0, 0.5, 0)", "least_direct_gap_eV": 1.16, "least_direct_gap_at": "near k = (0.52, 0, −0.1)", "band_gap_with_spin_orbit_eV": 0.43, "least_direct_gap_with_spin_orbit_eV": 1.13}, "structure": {"cell": {"a": 4.639, "b": 3.766, "c": 5.679, "beta": 110.28}, "sites": [["Sn", "1a", 0, 0, 0], ["Ge", "1b", 0.4666, 0.5, 0.6501], ["S", "1a", 0.1132, 0, 0.496], ["S", "1b", 0.4025, 0.5, 0.0628]], "relaxed_in": "r²SCAN+rVV10", "starting_structure": "a calculated one from the Alexandria database"}, "ground_state": {"method": "r²SCAN+rVV10", "program": "dft", "energy_above_hull_meV_per_atom": 53, "band_gap_eV": 0.2, "band_gap_with_spin_orbit_eV": 0.19, "magnetic_order": "none"}, "notes_on_the_results": {"notes": ["The remaining notes are on the crystal's structure and ground state.", "Another structure of this formula, one from OQMD in space group Pmc2_1, lies 32 meV per atom below the crystal."]}, "run_times": {"this_property": ["HSE06 single point with band energies, 2 runs (4 atoms, bands at 3 k-points): 6 s (50 k-points) and 12 s (160 k-points) on 16 vCPUs (AMD EPYC).", "HSE06+SOC single point with band energies (4 atoms, 50 k-points, bands at 3 k-points): 25 s on 16 vCPUs (AMD EPYC).", "Together these used 11 vCPU-minutes."]}}